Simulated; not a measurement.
{"series": "Core levels of the products of the adsorption of SiMe3Cl on hydroxylated HfO₂", "what_changes": "its form and face", "about": "These values are gathered from the members' own records, and the series may have further members that aren't given here. A pair of members is compared in the methods that have both. The methods disagree on it if two put it in opposite orders, each by more than any stated margin, and it's otherwise too close to tell if one is within that margin. Signs are counted likewise. A percentage is null where the mean size is within the margin. Agreement between methods doesn't show that they're right.", "quantities": [{"quantity": "Si 2p3/2 binding energy from the clean face's vacuum level, in eV", "methods_and_checks": ["Plane-wave PAW DFT in VASP 6.6.1, as the difference of total energies with and without a core hole, corrected on a surface for the hole's periodic images. Each functional takes the same structure, which r²SCAN+rVV10 in our DFT code relaxed, mostly from a learned potential's proposal. Each element's binding energies are tied to one measured line, so the functionals' agreement on their size shows little, and it's their changes between members that test them. The runs have a frozen core, and on our test molecules r²SCAN's 2p shifts of Al, Si, P and S were on average 6 to 7% larger than all-electron PySCF's, by up to 0.6 eV, and some metals' were off by as large a share or more. A small shift whose initial- and final-state parts nearly cancel can be off by a larger one. A member with unlike atoms of an element gives the sort that its note names. Unless the quantity names an element, that atom can be of another element from one member to the next, as the one that binds comes first. Outside metals each face has its own zero, its vacuum level, so a change of binding energy between faces includes that of their potentials, and spectra wouldn't show it as it stands. Members can differ in their site and coverage, and their own records have the known errors."], "members": [{"member": "hydroxylated monoclinic HfO₂(-111), with 2.3 terminal OH and 2.3 bridging OH per nm²", "note": "2p3/2 of Si in C3H9Si, bonded to 3 C, and to O of the surface; its sort is unchecked against measurements", "r²SCAN": 106.27, "HSE06": 106.3, "PBEsol": 106.2}, {"member": "hydroxylated monoclinic HfO₂(001), with 7.6 bridging OH per nm²", "note": "2p3/2 of Si in C3H9Si, bonded to 3 C, and to O of the surface; its sort is unchecked against measurements", "r²SCAN": 105.88, "HSE06": 105.94, "PBEsol": 105.82}], "agreement": {"margin": 0.1, "all methods": {"on_each_member's_sign": {"agree": 2, "disagree": 0}, "on_each_pair's_order": {"agree": 1, "disagree": 0}}, "HSE06 against r²SCAN": {"on_each_member's_sign": {"agree": 2, "disagree": 0}, "on_each_pair's_order": {"agree": 1, "disagree": 0}, "mean_difference": 0.045, "mean_absolute_difference_as_percent_of_the_mean_size": 0.0, "mean_absolute_difference_in_changes_between_members_as_percent_of_their_mean_size": 7.7}, "PBEsol against r²SCAN": {"on_each_member's_sign": {"agree": 2, "disagree": 0}, "on_each_pair's_order": {"agree": 1, "disagree": 0}, "mean_difference": -0.065, "mean_absolute_difference_as_percent_of_the_mean_size": 0.1, "mean_absolute_difference_in_changes_between_members_as_percent_of_their_mean_size": 2.6}}}, {"quantity": "shift from free SiMe3Cl's Si bonded to 3 C and Cl, in eV", "methods_and_checks": ["Plane-wave PAW DFT in VASP 6.6.1, as the difference of total energies with and without a core hole, corrected on a surface for the hole's periodic images. Each functional takes the same structure, which r²SCAN+rVV10 in our DFT code relaxed, mostly from a learned potential's proposal. Each element's binding energies are tied to one measured line, so the functionals' agreement on their size shows little, and it's their changes between members that test them. The runs have a frozen core, and on our test molecules r²SCAN's 2p shifts of Al, Si, P and S were on average 6 to 7% larger than all-electron PySCF's, by up to 0.6 eV, and some metals' were off by as large a share or more. A small shift whose initial- and final-state parts nearly cancel can be off by a larger one. A member with unlike atoms of an element gives the sort that its note names. Unless the quantity names an element, that atom can be of another element from one member to the next, as the one that binds comes first. Outside metals each face has its own zero, its vacuum level, so a change of binding energy between faces includes that of their potentials, and spectra wouldn't show it as it stands. Members can differ in their site and coverage, and their own records have the known errors."], "members": [{"member": "hydroxylated monoclinic HfO₂(-111), with 2.3 terminal OH and 2.3 bridging OH per nm²", "note": "2p3/2 of Si in C3H9Si, bonded to 3 C, and to O of the surface; counted from free SiMe3Cl's Si bonded to 3 C and Cl; its sort is unchecked against measurements", "r²SCAN": -0.65, "HSE06": -0.64, "PBEsol": -0.69}, {"member": "hydroxylated monoclinic HfO₂(001), with 7.6 bridging OH per nm²", "note": "2p3/2 of Si in C3H9Si, bonded to 3 C, and to O of the surface; counted from free SiMe3Cl's Si bonded to 3 C and Cl; its sort is unchecked against measurements", "r²SCAN": -1.03, "HSE06": -1.01, "PBEsol": -1.07}], "agreement": {"margin": 0.1, "all methods": {"on_each_member's_sign": {"agree": 2, "disagree": 0}, "on_each_pair's_order": {"agree": 1, "disagree": 0}}, "HSE06 against r²SCAN": {"on_each_member's_sign": {"agree": 2, "disagree": 0}, "on_each_pair's_order": {"agree": 1, "disagree": 0}, "mean_difference": 0.015, "mean_absolute_difference_as_percent_of_the_mean_size": 1.8, "mean_absolute_difference_in_changes_between_members_as_percent_of_their_mean_size": 2.6}, "PBEsol against r²SCAN": {"on_each_member's_sign": {"agree": 2, "disagree": 0}, "on_each_pair's_order": {"agree": 1, "disagree": 0}, "mean_difference": -0.04, "mean_absolute_difference_as_percent_of_the_mean_size": 4.8, "mean_absolute_difference_in_changes_between_members_as_percent_of_their_mean_size": 0.0}}}, {"quantity": "Cl 2p3/2 binding energy from the clean face's vacuum level, in eV", "methods_and_checks": ["Plane-wave PAW DFT in VASP 6.6.1, as the difference of total energies with and without a core hole, corrected on a surface for the hole's periodic images. Each functional takes the same structure, which r²SCAN+rVV10 in our DFT code relaxed, mostly from a learned potential's proposal. Each element's binding energies are tied to one measured line, so the functionals' agreement on their size shows little, and it's their changes between members that test them. The runs have a frozen core, and on our test molecules r²SCAN's 2p shifts of Al, Si, P and S were on average 6 to 7% larger than all-electron PySCF's, by up to 0.6 eV, and some metals' were off by as large a share or more. A small shift whose initial- and final-state parts nearly cancel can be off by a larger one. A member with unlike atoms of an element gives the sort that its note names. Unless the quantity names an element, that atom can be of another element from one member to the next, as the one that binds comes first. Outside metals each face has its own zero, its vacuum level, so a change of binding energy between faces includes that of their potentials, and spectra wouldn't show it as it stands. Members can differ in their site and coverage, and their own records have the known errors."], "members": [{"member": "hydroxylated monoclinic HfO₂(-111), with 2.3 terminal OH and 2.3 bridging OH per nm²", "note": "2p3/2 of Cl, bonded to Hf of the surface; its sort is unchecked against measurements", "r²SCAN": 203.21, "HSE06": 203.2, "PBEsol": 203.25}, {"member": "hydroxylated monoclinic HfO₂(001), with 7.6 bridging OH per nm²", "note": "2p3/2 of Cl, bonded to Hf of the surface; its sort is unchecked against measurements", "r²SCAN": 202.82, "HSE06": 202.81, "PBEsol": 202.9}], "agreement": {"margin": 0.1, "all methods": {"on_each_member's_sign": {"agree": 2, "disagree": 0}, "on_each_pair's_order": {"agree": 1, "disagree": 0}}, "HSE06 against r²SCAN": {"on_each_member's_sign": {"agree": 2, "disagree": 0}, "on_each_pair's_order": {"agree": 1, "disagree": 0}, "mean_difference": -0.01, "mean_absolute_difference_as_percent_of_the_mean_size": 0.0, "mean_absolute_difference_in_changes_between_members_as_percent_of_their_mean_size": 0.0}, "PBEsol against r²SCAN": {"on_each_member's_sign": {"agree": 2, "disagree": 0}, "on_each_pair's_order": {"agree": 1, "disagree": 0}, "mean_difference": 0.06, "mean_absolute_difference_as_percent_of_the_mean_size": 0.0, "mean_absolute_difference_in_changes_between_members_as_percent_of_their_mean_size": 10.3}}}, {"quantity": "shift from free SiMe3Cl's Cl bonded to Si, in eV", "methods_and_checks": ["Plane-wave PAW DFT in VASP 6.6.1, as the difference of total energies with and without a core hole, corrected on a surface for the hole's periodic images. Each functional takes the same structure, which r²SCAN+rVV10 in our DFT code relaxed, mostly from a learned potential's proposal. Each element's binding energies are tied to one measured line, so the functionals' agreement on their size shows little, and it's their changes between members that test them. The runs have a frozen core, and on our test molecules r²SCAN's 2p shifts of Al, Si, P and S were on average 6 to 7% larger than all-electron PySCF's, by up to 0.6 eV, and some metals' were off by as large a share or more. A small shift whose initial- and final-state parts nearly cancel can be off by a larger one. A member with unlike atoms of an element gives the sort that its note names. Unless the quantity names an element, that atom can be of another element from one member to the next, as the one that binds comes first. Outside metals each face has its own zero, its vacuum level, so a change of binding energy between faces includes that of their potentials, and spectra wouldn't show it as it stands. Members can differ in their site and coverage, and their own records have the known errors."], "members": [{"member": "hydroxylated monoclinic HfO₂(-111), with 2.3 terminal OH and 2.3 bridging OH per nm²", "note": "2p3/2 of Cl, bonded to Hf of the surface; counted from free SiMe3Cl's Cl bonded to Si; its sort is unchecked against measurements", "r²SCAN": -2.11, "HSE06": -2.1, "PBEsol": -2.08}, {"member": "hydroxylated monoclinic HfO₂(001), with 7.6 bridging OH per nm²", "note": "2p3/2 of Cl, bonded to Hf of the surface; counted from free SiMe3Cl's Cl bonded to Si; its sort is unchecked against measurements", "r²SCAN": -2.51, "HSE06": -2.49, "PBEsol": -2.43}], "agreement": {"margin": 0.1, "all methods": {"on_each_member's_sign": {"agree": 2, "disagree": 0}, "on_each_pair's_order": {"agree": 1, "disagree": 0}}, "HSE06 against r²SCAN": {"on_each_member's_sign": {"agree": 2, "disagree": 0}, "on_each_pair's_order": {"agree": 1, "disagree": 0}, "mean_difference": 0.015, "mean_absolute_difference_as_percent_of_the_mean_size": 0.6, "mean_absolute_difference_in_changes_between_members_as_percent_of_their_mean_size": 2.5}, "PBEsol against r²SCAN": {"on_each_member's_sign": {"agree": 2, "disagree": 0}, "on_each_pair's_order": {"agree": 1, "disagree": 0}, "mean_difference": 0.055, "mean_absolute_difference_as_percent_of_the_mean_size": 2.4, "mean_absolute_difference_in_changes_between_members_as_percent_of_their_mean_size": 12.5}}}, {"quantity": "C 1s binding energy from the clean face's vacuum level, in eV", "methods_and_checks": ["Plane-wave PAW DFT in VASP 6.6.1, as the difference of total energies with and without a core hole, corrected on a surface for the hole's periodic images. Each functional takes the same structure, which r²SCAN+rVV10 in our DFT code relaxed, mostly from a learned potential's proposal. Each element's binding energies are tied to one measured line, so the functionals' agreement on their size shows little, and it's their changes between members that test them. The runs have a frozen core, and on our test molecules r²SCAN's 2p shifts of Al, Si, P and S were on average 6 to 7% larger than all-electron PySCF's, by up to 0.6 eV, and some metals' were off by as large a share or more. A small shift whose initial- and final-state parts nearly cancel can be off by a larger one. A member with unlike atoms of an element gives the sort that its note names. Unless the quantity names an element, that atom can be of another element from one member to the next, as the one that binds comes first. Outside metals each face has its own zero, its vacuum level, so a change of binding energy between faces includes that of their potentials, and spectra wouldn't show it as it stands. Members can differ in their site and coverage, and their own records have the known errors."], "members": [{"member": "hydroxylated monoclinic HfO₂(-111), with 2.3 terminal OH and 2.3 bridging OH per nm²", "note": "1s of C in C3H9Si, bonded to 3 H and Si; its sort is unchecked against measurements", "r²SCAN": 289.29, "HSE06": 289.32, "PBEsol": 289.31}, {"member": "hydroxylated monoclinic HfO₂(001), with 7.6 bridging OH per nm²", "note": "1s of C in C3H9Si, bonded to 3 H and Si; its sort is unchecked against measurements", "r²SCAN": 288.86, "HSE06": 288.9, "PBEsol": 288.86}], "agreement": {"margin": 0.1, "all methods": {"on_each_member's_sign": {"agree": 2, "disagree": 0}, "on_each_pair's_order": {"agree": 1, "disagree": 0}}, "HSE06 against r²SCAN": {"on_each_member's_sign": {"agree": 2, "disagree": 0}, "on_each_pair's_order": {"agree": 1, "disagree": 0}, "mean_difference": 0.035, "mean_absolute_difference_as_percent_of_the_mean_size": 0.0, "mean_absolute_difference_in_changes_between_members_as_percent_of_their_mean_size": 2.3}, "PBEsol against r²SCAN": {"on_each_member's_sign": {"agree": 2, "disagree": 0}, "on_each_pair's_order": {"agree": 1, "disagree": 0}, "mean_difference": 0.01, "mean_absolute_difference_as_percent_of_the_mean_size": 0.0, "mean_absolute_difference_in_changes_between_members_as_percent_of_their_mean_size": 4.7}}}, {"quantity": "shift from free SiMe3Cl's C bonded to 3 H and Si, in eV", "methods_and_checks": ["Plane-wave PAW DFT in VASP 6.6.1, as the difference of total energies with and without a core hole, corrected on a surface for the hole's periodic images. Each functional takes the same structure, which r²SCAN+rVV10 in our DFT code relaxed, mostly from a learned potential's proposal. Each element's binding energies are tied to one measured line, so the functionals' agreement on their size shows little, and it's their changes between members that test them. The runs have a frozen core, and on our test molecules r²SCAN's 2p shifts of Al, Si, P and S were on average 6 to 7% larger than all-electron PySCF's, by up to 0.6 eV, and some metals' were off by as large a share or more. A small shift whose initial- and final-state parts nearly cancel can be off by a larger one. A member with unlike atoms of an element gives the sort that its note names. Unless the quantity names an element, that atom can be of another element from one member to the next, as the one that binds comes first. Outside metals each face has its own zero, its vacuum level, so a change of binding energy between faces includes that of their potentials, and spectra wouldn't show it as it stands. Members can differ in their site and coverage, and their own records have the known errors."], "members": [{"member": "hydroxylated monoclinic HfO₂(-111), with 2.3 terminal OH and 2.3 bridging OH per nm²", "note": "1s of C in C3H9Si, bonded to 3 H and Si; counted from free SiMe3Cl's C bonded to 3 H and Si; its sort is unchecked against measurements", "r²SCAN": -0.86, "HSE06": -0.85, "PBEsol": -0.89}, {"member": "hydroxylated monoclinic HfO₂(001), with 7.6 bridging OH per nm²", "note": "1s of C in C3H9Si, bonded to 3 H and Si; counted from free SiMe3Cl's C bonded to 3 H and Si; its sort is unchecked against measurements", "r²SCAN": -1.29, "HSE06": -1.27, "PBEsol": -1.33}], "agreement": {"margin": 0.1, "all methods": {"on_each_member's_sign": {"agree": 2, "disagree": 0}, "on_each_pair's_order": {"agree": 1, "disagree": 0}}, "HSE06 against r²SCAN": {"on_each_member's_sign": {"agree": 2, "disagree": 0}, "on_each_pair's_order": {"agree": 1, "disagree": 0}, "mean_difference": 0.015, "mean_absolute_difference_as_percent_of_the_mean_size": 1.4, "mean_absolute_difference_in_changes_between_members_as_percent_of_their_mean_size": 2.3}, "PBEsol against r²SCAN": {"on_each_member's_sign": {"agree": 2, "disagree": 0}, "on_each_pair's_order": {"agree": 1, "disagree": 0}, "mean_difference": -0.035, "mean_absolute_difference_as_percent_of_the_mean_size": 3.3, "mean_absolute_difference_in_changes_between_members_as_percent_of_their_mean_size": 2.3}}}, {"quantity": "shift from the substrate's own line, of a surface atom that the species has changed, in eV", "methods_and_checks": ["Plane-wave PAW DFT in VASP 6.6.1, as the difference of total energies with and without a core hole, corrected on a surface for the hole's periodic images. Each functional takes the same structure, which r²SCAN+rVV10 in our DFT code relaxed, mostly from a learned potential's proposal. Each element's binding energies are tied to one measured line, so the functionals' agreement on their size shows little, and it's their changes between members that test them. The runs have a frozen core, and on our test molecules r²SCAN's 2p shifts of Al, Si, P and S were on average 6 to 7% larger than all-electron PySCF's, by up to 0.6 eV, and some metals' were off by as large a share or more. A small shift whose initial- and final-state parts nearly cancel can be off by a larger one. A member with unlike atoms of an element gives the sort that its note names. Unless the quantity names an element, that atom can be of another element from one member to the next, as the one that binds comes first. Outside metals each face has its own zero, its vacuum level, so a change of binding energy between faces includes that of their potentials, and spectra wouldn't show it as it stands. Members can differ in their site and coverage, and their own records have the known errors."], "members": [{"member": "hydroxylated monoclinic HfO₂(-111), with 2.3 terminal OH and 2.3 bridging OH per nm²", "note": "4f7/2 of surface Hf bonded to 6 O, and to Cl of the species; its sort is unchecked against measurements", "r²SCAN": 0.1, "HSE06": 0.1, "PBEsol": 0.08}, {"member": "hydroxylated monoclinic HfO₂(001), with 7.6 bridging OH per nm²", "note": "4f7/2 of surface Hf bonded to 6 O, and to Cl of the species; its sort is unchecked against measurements", "r²SCAN": -0.1, "HSE06": -0.11, "PBEsol": -0.09}], "agreement": {"margin": 0.1, "all methods": {"on_each_member's_sign": {"agree": 0, "disagree": 0, "too_close_to_tell": 2}, "on_each_pair's_order": {"agree": 1, "disagree": 0}}, "HSE06 against r²SCAN": {"on_each_member's_sign": {"agree": 0, "disagree": 0, "too_close_to_tell": 2}, "on_each_pair's_order": {"agree": 1, "disagree": 0}, "mean_difference": -0.005, "mean_absolute_difference_as_percent_of_the_mean_size": null, "mean_absolute_difference_in_changes_between_members_as_percent_of_their_mean_size": 5.0}, "PBEsol against r²SCAN": {"on_each_member's_sign": {"agree": 0, "disagree": 0, "too_close_to_tell": 2}, "on_each_pair's_order": {"agree": 1, "disagree": 0}, "mean_difference": -0.005, "mean_absolute_difference_as_percent_of_the_mean_size": null, "mean_absolute_difference_in_changes_between_members_as_percent_of_their_mean_size": 15.0}}}]}